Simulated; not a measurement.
{"series": "added F (3/4 for each (1×1) cell), on bare close-packed faces of the class: metal", "what_changes": "the material, and with it the slab's cell and thickness", "about": "These values are gathered from the members' own records, and the series may have further members that aren't given here. A pair of members is compared in the methods that have both. The methods disagree on it if two put it in opposite orders, each by more than any stated margin, and it's otherwise too close to tell if one is within that margin. Signs are counted likewise. A percentage is null where the mean size is within the margin. Agreement between methods doesn't show that they're right.", "quantities": [{"quantity": "the mean energy of 1/2 F₂(g) → F(surface), in eV", "methods_and_checks": [{"for": ["bare Ag(111), at 10.4 per nm²", "bare Al(111), at 10.9 per nm²", "bare Au(111), at 10.3 per nm²", "bare Cu(111), at 13.7 per nm²", "bare Ir(111), at 11.8 per nm²", "bare Pd(111), at 11.4 per nm²", "bare Rh(111), at 12.1 per nm²", "bare Ru(0001), at 11.9 per nm²"], "about": "r²SCAN+rVV10, on the lowest structures that a search on learned potentials and DFT's relaxations found. A mean or a change counts from the starting surface. RPBE and rev-vdW-DF2 are single points on the r²SCAN+rVV10 structures and lattice, and of those only rev-vdW-DF2 has dispersion. The cell keeps the untreated lattice, so a modified layer can be strained. Energies have no zero-point, thermal or spin–orbit terms, and none is a barrier. Against measurements, r²SCAN+rVV10 overbound atoms on metals by a mean 12% of their bonds (28% for halogens), where RPBE erred by 5%, and its shifts of levels were off by 38%. Both missed our marks."}, {"for": ["bare Co(0001), at 14.3 per nm²"], "about": "r²SCAN+rVV10, on the lowest structures that a search on learned potentials and DFT's relaxations found. A mean or a change counts from the starting surface. The cell keeps the untreated lattice, so a modified layer can be strained. Energies have no zero-point, thermal or spin–orbit terms, and none is a barrier. Against measurements, r²SCAN+rVV10 overbound atoms on metals by a mean 12% of their bonds (28% for halogens), where RPBE erred by 5%, and its shifts of levels were off by 38%. Both missed our marks."}], "members": [{"member": "bare Ag(111), at 10.4 per nm²", "note": "Back bonds broken in the cell: 11. Added atoms that lie beneath a neighbour: 2. Atoms other than H, N, O, S and halogens that lie over 1.2 Å from the starting places that they best match: 2 Ag (up to 2.4 Å; 2 lifted by over 1.5 Å, and at most 2.2).", "r²SCAN+rVV10": -2.62, "RPBE": -1.99, "rev-vdW-DF2": -2.27}, {"member": "bare Al(111), at 10.9 per nm²", "note": "Back bonds broken in the cell: 17. Added atoms that lie beneath a neighbour: 6. Atoms other than H, N, O, S and halogens that lie over 1.2 Å from the starting places that they best match: 2 Al (up to 4.0 Å; 2 lifted by over 1.5 Å, and at most 2.7).", "r²SCAN+rVV10": -4.66, "RPBE": -4.09, "rev-vdW-DF2": -4.43}, {"member": "bare Au(111), at 10.3 per nm²", "note": "Back bonds broken in the cell: 11. Added atoms that lie beneath a neighbour: 0. Atoms other than H, N, O, S and halogens that lie over 1.2 Å from the starting places that they best match: 2 Au (up to 2.4 Å; 2 lifted by over 1.5 Å, and at most 2.1).", "r²SCAN+rVV10": -1.82, "RPBE": -1.33, "rev-vdW-DF2": -1.6}, {"member": "bare Co(0001), at 14.3 per nm²", "note": "The added atoms lie on the surface, and break none of its back bonds.", "r²SCAN+rVV10": -3.51, "RPBE": -2.54, "rev-vdW-DF2": -2.94}, {"member": "bare Cu(111), at 13.7 per nm²", "note": "Back bonds broken in the cell: 15. Added atoms that lie beneath a neighbour: 1. Atoms other than H, N, O, S and halogens that lie over 1.2 Å from the starting places that they best match: 2 Cu (up to 2.2 Å; 2 lifted by over 1.5 Å, and at most 2.1).", "r²SCAN+rVV10": -2.97, "RPBE": -2.28, "rev-vdW-DF2": -2.6}, {"member": "bare Ir(111), at 11.8 per nm²", "note": "The added atoms lie on the surface, and break none of its back bonds.", "r²SCAN+rVV10": -2.62, "RPBE": -2.05, "rev-vdW-DF2": -2.4}, {"member": "bare Pd(111), at 11.4 per nm²", "note": "Back bonds broken in the cell: 12. Added atoms that lie beneath a neighbour: 0. Atoms other than H, N, O, S and halogens that lie over 1.2 Å from the starting places that they best match: 2 Pd (up to 2.1 Å; 2 lifted by over 1.5 Å, and at most 1.9). Its own record lists a doubt.", "r²SCAN+rVV10": -2.28, "RPBE": -1.67, "rev-vdW-DF2": -1.97}, {"member": "bare Rh(111), at 12.1 per nm²", "note": "Back bonds broken in the cell: 9. Added atoms that lie beneath a neighbour: 0. Atoms other than H, N, O, S and halogens that lie over 1.2 Å from the starting places that they best match: 1 Rh (up to 5.7 Å; 1 lifted by over 1.5 Å, and at most 2.2). New bonds among the surface's own atoms: 1 Rh–Rh. Its own record lists a doubt.", "r²SCAN+rVV10": -2.59, "RPBE": -1.95, "rev-vdW-DF2": -2.31}, {"member": "bare Ru(0001), at 11.9 per nm²", "note": "The added atoms lie on the surface, and break none of its back bonds.", "r²SCAN+rVV10": -3.17, "RPBE": -2.54, "rev-vdW-DF2": -2.92}], "agreement": {"margin": 0.03, "RPBE against r²SCAN+rVV10": {"on_each_member's_sign": {"agree": 9, "disagree": 0}, "on_each_pair's_order": {"agree": 32, "disagree": 0, "too_close_to_tell": 4}, "mean_difference": 0.644, "mean_absolute_difference_as_percent_of_the_mean_size": 22.1, "mean_absolute_difference_in_changes_between_members_as_percent_of_their_mean_size": 14.7}, "rev-vdW-DF2 against r²SCAN+rVV10": {"on_each_member's_sign": {"agree": 9, "disagree": 0}, "on_each_pair's_order": {"agree": 32, "disagree": 0, "too_close_to_tell": 4}, "mean_difference": 0.311, "mean_absolute_difference_as_percent_of_the_mean_size": 10.7, "mean_absolute_difference_in_changes_between_members_as_percent_of_their_mean_size": 13.0}}}, {"quantity": "the change of the work function, in eV", "methods_and_checks": [{"for": ["bare Ag(111), at 10.4 per nm²", "bare Al(111), at 10.9 per nm²", "bare Au(111), at 10.3 per nm²", "bare Cu(111), at 13.7 per nm²", "bare Pd(111), at 11.4 per nm²", "bare Rh(111), at 12.1 per nm²"], "about": "r²SCAN+rVV10, on the lowest structures that a search on learned potentials and DFT's relaxations found. A mean or a change counts from the starting surface. RPBE and rev-vdW-DF2 are single points on the r²SCAN+rVV10 structures and lattice, and of those only rev-vdW-DF2 has dispersion. The cell keeps the untreated lattice, so a modified layer can be strained. Energies have no zero-point, thermal or spin–orbit terms, and none is a barrier. Against measurements, r²SCAN+rVV10 overbound atoms on metals by a mean 12% of their bonds (28% for halogens), where RPBE erred by 5%, and its shifts of levels were off by 38%. Both missed our marks. A rebuilt layer's shift of levels depends on the structure that its search ended in, which all the methods share. In 76 such layers a second search moved it by a mean 22% (0.24 eV) in r²SCAN+rVV10, and by up to 2 eV, with a change of sign. It moved 78 plain overlayers' shifts by a mean 4%, and seven of those by 0.05 to 0.5 eV."}, {"for": ["bare Co(0001), at 14.3 per nm²"], "about": "r²SCAN+rVV10, on the lowest structures that a search on learned potentials and DFT's relaxations found. A mean or a change counts from the starting surface. The cell keeps the untreated lattice, so a modified layer can be strained. Energies have no zero-point, thermal or spin–orbit terms, and none is a barrier. Against measurements, r²SCAN+rVV10 overbound atoms on metals by a mean 12% of their bonds (28% for halogens), where RPBE erred by 5%, and its shifts of levels were off by 38%. Both missed our marks."}, {"for": ["bare Ir(111), at 11.8 per nm²", "bare Ru(0001), at 11.9 per nm²"], "about": "r²SCAN+rVV10, on the lowest structures that a search on learned potentials and DFT's relaxations found. A mean or a change counts from the starting surface. RPBE and rev-vdW-DF2 are single points on the r²SCAN+rVV10 structures and lattice, and of those only rev-vdW-DF2 has dispersion. The cell keeps the untreated lattice, so a modified layer can be strained. Energies have no zero-point, thermal or spin–orbit terms, and none is a barrier. Against measurements, r²SCAN+rVV10 overbound atoms on metals by a mean 12% of their bonds (28% for halogens), where RPBE erred by 5%, and its shifts of levels were off by 38%. Both missed our marks."}], "members": [{"member": "bare Ag(111), at 10.4 per nm²", "r²SCAN+rVV10": 1.79, "RPBE": 1.72, "rev-vdW-DF2": 1.68}, {"member": "bare Al(111), at 10.9 per nm²", "r²SCAN+rVV10": 1.43, "RPBE": 1.43, "rev-vdW-DF2": 1.48}, {"member": "bare Au(111), at 10.3 per nm²", "r²SCAN+rVV10": 1.51, "RPBE": 1.46, "rev-vdW-DF2": 1.41}, {"member": "bare Co(0001), at 14.3 per nm²", "r²SCAN+rVV10": 1.87, "RPBE": 1.69, "rev-vdW-DF2": 1.71}, {"member": "bare Cu(111), at 13.7 per nm²", "r²SCAN+rVV10": 1.14, "RPBE": 1.35, "rev-vdW-DF2": 1.44}, {"member": "bare Ir(111), at 11.8 per nm²", "r²SCAN+rVV10": 2.72, "RPBE": 2.49, "rev-vdW-DF2": 2.46}, {"member": "bare Pd(111), at 11.4 per nm²", "note": "Its own record lists a doubt.", "r²SCAN+rVV10": 1.45, "RPBE": 1.36, "rev-vdW-DF2": 1.28}, {"member": "bare Rh(111), at 12.1 per nm²", "note": "Its own record lists a doubt.", "r²SCAN+rVV10": 1.51, "RPBE": 1.34, "rev-vdW-DF2": 1.28}, {"member": "bare Ru(0001), at 11.9 per nm²", "r²SCAN+rVV10": 2.35, "RPBE": 2.19, "rev-vdW-DF2": 2.13}], "agreement": {"margin": 0.03, "RPBE against r²SCAN+rVV10": {"on_each_member's_sign": {"agree": 9, "disagree": 0}, "on_each_pair's_order": {"agree": 28, "disagree": 1, "too_close_to_tell": 7}, "mean_difference": -0.0822, "mean_absolute_difference_as_percent_of_the_mean_size": 7.4, "mean_absolute_difference_in_changes_between_members_as_percent_of_their_mean_size": 25.8}, "rev-vdW-DF2 against r²SCAN+rVV10": {"on_each_member's_sign": {"agree": 9, "disagree": 0}, "on_each_pair's_order": {"agree": 27, "disagree": 4, "too_close_to_tell": 5}, "mean_difference": -0.1, "mean_absolute_difference_as_percent_of_the_mean_size": 10.1, "mean_absolute_difference_in_changes_between_members_as_percent_of_their_mean_size": 33.1}}}]}